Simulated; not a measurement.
{"formula": "Tl3PaPu3Se8", "space_group": "R-3m", "property": "Bader charges", "method": {"name": "r²SCAN+rVV10, with Bader's analysis of the density", "program": "our DFT code", "known_error": "In our tests on over 100 crystals, our DFT code's and VASP's mean charges of an element differed by 0.01 e in the median, and by about 0.3 e at most, in perchlorates, where our DFT code's match a calculation with all the electrons."}, "notes": ["A Bader charge is not an oxidation state: in a salt it's usually smaller, and in an alloy it also counts how the atoms share the space.", "Our own script averages the atoms' charges, and gives any maximum of the density on a bond between two like atoms of a non-metal or metalloid to those atoms.", "The values leave out spin–orbit coupling.", "The remaining notes are on the crystal's structure and ground state.", "Few compounds of Pa have been made, so a missing competing phase is likelier than usual.", "A partly filled 5f shell has several states in r²SCAN, and a calculation can end in one that is up to 0.1 eV per atom above the lowest, with another gap and another ranking of the magnetic orders.", "The ground state's moments on protactinium and plutonium are the spins alone, without the orbital moments that spin–orbit coupling brings. The real moments on protactinium and plutonium, and their order, may be quite different, or they may vanish.", "r²SCAN puts the filled 5f levels of protactinium and plutonium too high and the empty ones too low, so the real gap may be much wider than r²SCAN's.", "r²SCAN+rVV10 can choose the wrong magnetic order, or give one to a crystal that really has none."], "caution": "The crystal's structure or ground state is in some doubt; see the notes after the results.", "values": {"mean_charges_e": {"Tl": 0.58, "Pa": 2.09, "Pu": 1.71, "Se": -1.12}, "mean_basin_volumes_Å3": {"Tl": 32.2, "Pa": 21.2, "Pu": 21.8, "Se": 35.2}}, "structure": {"cell": {"a": 8.479, "c": 22.878}, "sites": [["Tl", "9d", 0.5, 0, 0.5], ["Pa", "3a", 0, 0, 0], ["Pu", "9e", 0.5, 0, 0], ["Se", "6c", 0, 0, 0.2643], ["Se", "18h", 0.1626, 0.8374, 0.0687]], "relaxed_in": "r²SCAN+rVV10", "starting_structure": "a calculated one from the Alexandria database"}, "ground_state": {"method": "r²SCAN+rVV10", "program": "our DFT code", "energy_above_hull_meV_per_atom": 20, "magnetic_order": "antiferromagnetic"}, "notes_on_the_results": {"notes": ["The basins leave out 2% of the cell, where the density is under 0.001 electrons per bohr³.", "The remaining notes are on the crystal's structure and ground state.", "The ground state's band edges weren't searched for again with spin–orbit coupling, so its gap with that may be too wide."]}, "run_times": {"this_property": ["Our DFT code, r²SCAN+rVV10 single point with Bader charges (30 atoms, 49 k-points, spin-polarised): 7.0 min on 16 vCPUs (Intel Xeon)."]}}